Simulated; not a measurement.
{"formula": "KAgO", "space_group": "I4/mmm", "property": "band gap under pressure", "method": {"name": "r²SCAN, from cells of slightly less and more volume with the shape and atoms relaxed, at 0 K", "program": "dft", "known_error": "In our tests of r²SCAN on nine mostly stiff crystals without moments, the gap's dE/d ln V was on average 1.0 eV from the measured one and its dE/dP 7 meV per GPa, though a soft crystal's error per GPa can be many times that."}, "notes": ["The remaining notes are on the crystal's structure and ground state.", "r²SCAN puts Cu's and Ag's filled d levels too high, so such a compound's gap is typically 0.8 to 1.5 eV too narrow, and can close."], "values": {"gap_slope_with_pressure_meV_per_GPa": 37.9, "gap_slope_with_log_volume_eV": -1.26, "least_direct_gap_slope_with_log_volume_eV": -1.46, "hydrostatic_bulk_modulus_GPa": 33.4}, "structure": {"cell": {"a": 9.837, "c": 5.447}, "sites": [["K", "8i", 0.3213, 0, 0], ["Ag", "8h", 0.3513, 0.3513, 0], ["O", "8j", 0.2049, 0.5, 0]], "relaxed_in": "r²SCAN", "starting_structure": "a measured one from the Crystallography Open Database"}, "ground_state": {"method": "r²SCAN", "program": "dft", "energy_above_hull_meV_per_atom": 0, "band_gap_eV": 1.9, "magnetic_order": "none"}, "notes_on_the_results": {"notes": ["With 2% less and more volume (steps of 0.02 in ln V), and the shape and atoms relaxed, the pressure changes by +0.70 and −0.64 GPa, which is a bulk modulus of 33.4 GPa. Each 1% of volume changes a by 0.30% and c by 0.40%.", "The r²SCAN gap changes by +24 meV when squeezed and by −26 meV when stretched, so dE/d ln V is −1.26 eV and dE/dP is 37.9 meV per GPa.", "The least direct gap changes by +29 meV when squeezed and by −30 meV when stretched, so its dE/d ln V is −1.46 eV and its dE/dP is 43.9 meV per GPa."]}, "run_times": {"this_property": ["r²SCAN relaxation in a fixed cell, 5 runs (12 atoms, 160 k-points): from 7 s (1 step) to 13 s (3 steps) on 16 vCPUs (AMD EPYC), summing to 48 s.", "r²SCAN single point with band energies, 3 runs (12 atoms, 45 k-points, bands at 34 k-points): 11 to 13 s each on 4 vCPUs (AMD EPYC), summing to 36 s.", "Together these used 15 vCPU-minutes."]}}